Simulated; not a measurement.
{"series": "XPS shifts: single H atoms in oxygen vacancies in amorphous In–Ga oxide (In:Ga = 3:1)", "what_changes": "the site", "about": "These values are gathered from the members' own records, and the series may have further members that aren't given here. A pair of members is compared in the methods that have both. The methods disagree on it if two put it in opposite orders, each by more than any stated margin, and it's otherwise too close to tell if one is within that margin. Signs are counted likewise. A percentage is null where the mean size is within the margin. Agreement between methods doesn't show that they're right.", "quantities": [{"quantity": "the change from the perfect film in the mean initial-state shift of the O within 4 Å of the defect at charge −1 (with two electrons trapped on metals), in eV", "methods_and_checks": ["Plane-wave PAW DFT in VASP 6.6.1, with the potentials In_d, Ga_d_GW, Zn, O and H, at 450 eV, in a periodic amorphous cell of about 72 metal atoms, made self-consistent at the one k-point (¼, ¼, ¼). Each run begins with a rough one in PBEsol, which in a charged cell gives a BRMIX warning, as it starts from neutral atoms. Every run is a single point at a structure that r²SCAN relaxed in our DFT code, in a cell that a learned potential had quenched. A defect's structure is a minimum from a search about one site. It needn't be the lowest there, nor its charge the stable one. The cell has one defect for about 100 O, and a uniform background cancels any charge. Its O are matched to the perfect film's by the least movement, which also names any vacant site, and a distance from the defect is from the nearest of that site and its H. r²SCAN and LAK are meta-GGAs, and HSE06 is a screened hybrid. A shift is a core electron's binding energy, as XPS sees it, less its element's mean in the perfect cell. An initial-state shift has no hole, and is that of the depth of r²SCAN's 1s level, for the metals too. A shift with the hole comes from the cost in total energy of taking an electron from one atom's O 1s, In 3d, Ga 2p or Zn 2p shell and out of the cell, while the valence electrons relax, without spin, and the atoms and the other core electrons are held. That cost less the 1s level's depth is set against its mean over eight O, or two atoms of that metal, drawn at random from the perfect cell, and the difference is added to the initial-state shift. A defect's cell is aligned with the perfect one on the levels of the half of the atoms that lie furthest from the defect. The atoms described are any hydroxyl's O, the nearest metal to any H on metal and, where electrons are trapped, the nearby metal or pair of metals whose spheres gain most s electrons in r²SCAN. Beside an H, those must also match the metals that hold the electrons in our DFT code. If that leaves no O or no metal, the most changed one is added, which is that within 4 Å whose 1s level the defect moves most, up or down. In, Ga and Zn count as bonded to O within 2.65, 2.35 and 2.5 Å, and to H within 2.45, 2.2 and 2.25, and H to O within 1.3. An initial-state shift can have the wrong sign beside a defect: in our first 450 or so defects, r²SCAN's hole added 0.4 to 1.0 eV at a hydroxyl, and took 0.3 to 1.0 eV from a metal with trapped electrons, 0.2 ± 0.1 from a hydride's metal and 0.1 ± 0.2 from an O beside a vacancy. Beside a charged defect that was alone, with no free carriers, the shifts would be roughly 0.2 eV higher for each positive charge and lower for each negative one, which can be 100% of them, and that isn't added. The few drawn atoms leave the zero of the shifts with a hole unsure by about 0.04 eV, or 8% of a shift of 0.5 eV. In five defects' cells, a cutoff of 600 eV or four k-points moved r²SCAN's shifts by at most 0.01 eV, or 2% of their mean size. Between gases, such shifts were within about 5% of those of PySCF with all electrons, though each metal had only two or three gases. No larger cell was tried, and no second code has repeated a film. Against hydroxyls' measured O 1s shifts in eight crystalline hydroxides and oxyhydroxides, r²SCAN's were 14% (0.16 eV) off on average, mostly too small, which passes our bar of 25%. LAK's and HSE06's were 12% off. In amorphous InGaZnO₄, ZnGa₂O₄ and ZnAl₂O₄, seven separations of O 1s from a metal's line, less the same in that metal's own oxide, were 92% (0.23 eV) off in r²SCAN, which misses that bar, though the sources themselves scatter by 0.1 to 0.3 eV. The shifts of metal–metal bonds in GaSe and InSe had the right sign and were 33% too small, but are too few for a test. No shift at a vacancy or a hydride was checked."], "members": [{"member": "cell 1, site 102", "note": "Its form is shallow in r²SCAN, and may ionise in a larger cell. Its form leaves a lasting rearrangement of the film. Its form is of a sort that in HSE06 is almost never as stable as charge +1, except in Ga-rich films with no In.", "r²SCAN": 0.26}, {"member": "cell 1, site 87", "note": "Its form is shallow in r²SCAN, and may ionise in a larger cell. Its form is of a sort that in HSE06 is almost never as stable as charge +1, except in Ga-rich films with no In."}, {"member": "cell 2, site 136", "note": "Its form is shallow in r²SCAN, and may ionise in a larger cell. Its form leaves a lasting rearrangement of the film. Its form lies over another that a wider search found at its site. Its form is of a sort that in HSE06 is almost never as stable as charge +1, except in Ga-rich films with no In.", "r²SCAN": -0.09}, {"member": "cell 2, site 136, from a later search", "note": "Its form is shallow in r²SCAN, and may ionise in a larger cell. Its form lies over another that a wider search found at its site. Its form is of a sort that in HSE06 is almost never as stable as charge +1, except in Ga-rich films with no In.", "r²SCAN": -0.12}, {"member": "cell 2, site 144", "note": "Its form is shallow in r²SCAN, and may ionise in a larger cell. Its form is of a sort that in HSE06 is almost never as stable as charge +1, except in Ga-rich films with no In.", "r²SCAN": -0.05}, {"member": "cell 2, site 76", "note": "Its form is shallow in r²SCAN, and may ionise in a larger cell. Its form lies over another that a wider search found at its site. Its form is of a sort that in HSE06 is almost never as stable as charge +1, except in Ga-rich films with no In.", "r²SCAN": -0.11}, {"member": "cell 3, site 103", "note": "Its form is shallow in r²SCAN, and may ionise in a larger cell. Its form is of a sort that in HSE06 is almost never as stable as charge +1, except in Ga-rich films with no In.", "r²SCAN": -0.01}, {"member": "cell 3, site 142", "note": "Its form is shallow in r²SCAN, and may ionise in a larger cell. Its form is of a sort that in HSE06 is almost never as stable as charge +1, except in Ga-rich films with no In.", "r²SCAN": -0.13}, {"member": "cell 3, site 144", "note": "Its form is of a sort that in HSE06 is almost never as stable as charge +1, except in Ga-rich films with no In.", "r²SCAN": -0.22}, {"member": "cell 4, site 122", "note": "Its form is of a sort that in HSE06 is almost never as stable as charge +1, except in Ga-rich films with no In.", "r²SCAN": -0.05}, {"member": "cell 4, site 170", "note": "Its form is shallow in r²SCAN, and may ionise in a larger cell. Its form lies over another that a wider search found at its site. Its form is of a sort that in HSE06 is almost never as stable as charge +1, except in Ga-rich films with no In. Its form relaxes to another structure in HSE06.", "r²SCAN": -0.03}, {"member": "cell 5, site 78", "note": "Its form is shallow in r²SCAN, and may ionise in a larger cell. Its form is of a sort that in HSE06 is almost never as stable as charge +1, except in Ga-rich films with no In.", "r²SCAN": 0.06}, {"member": "cell 5, site 89", "note": "Its form is shallow in r²SCAN, and may ionise in a larger cell. Its form is of a sort that in HSE06 is almost never as stable as charge +1, except in Ga-rich films with no In.", "r²SCAN": -0.06}, {"member": "cell 6, site 169", "note": "Its form is shallow in r²SCAN, and may ionise in a larger cell. Its form lies over another that a wider search found at its site. Its form is of a sort that in HSE06 is almost never as stable as charge +1, except in Ga-rich films with no In.", "r²SCAN": -0.01}, {"member": "cell 7, site 149", "note": "Its form is shallow in r²SCAN, and may ionise in a larger cell. Its form leaves a lasting rearrangement of the film. Its form is of a sort that in HSE06 is almost never as stable as charge +1, except in Ga-rich films with no In. Its form relaxes to another structure in HSE06.", "r²SCAN": 0.02}, {"member": "cell 7, site 156", "note": "Its form lies over another that a wider search found at its site. Its form is of a sort that in HSE06 is almost never as stable as charge +1, except in Ga-rich films with no In.", "r²SCAN": -0.28}, {"member": "cell 7, site 156, from a later search", "note": "Its form is shallow in r²SCAN, and may ionise in a larger cell. Its form is of a sort that in HSE06 is almost never as stable as charge +1, except in Ga-rich films with no In.", "r²SCAN": -0.09}, {"member": "cell 8, site 112", "note": "Its form is shallow in r²SCAN, and may ionise in a larger cell. Its form is of a sort that in HSE06 is almost never as stable as charge +1, except in Ga-rich films with no In.", "r²SCAN": 0.02}]}, {"quantity": "the change from the perfect film in the number of the cell's O with an initial-state shift of over +0.8 eV at charge −1 (with two electrons trapped on metals)", "methods_and_checks": ["Plane-wave PAW DFT in VASP 6.6.1, with the potentials In_d, Ga_d_GW, Zn, O and H, at 450 eV, in a periodic amorphous cell of about 72 metal atoms, made self-consistent at the one k-point (¼, ¼, ¼). Each run begins with a rough one in PBEsol, which in a charged cell gives a BRMIX warning, as it starts from neutral atoms. Every run is a single point at a structure that r²SCAN relaxed in our DFT code, in a cell that a learned potential had quenched. A defect's structure is a minimum from a search about one site. It needn't be the lowest there, nor its charge the stable one. The cell has one defect for about 100 O, and a uniform background cancels any charge. Its O are matched to the perfect film's by the least movement, which also names any vacant site, and a distance from the defect is from the nearest of that site and its H. r²SCAN and LAK are meta-GGAs, and HSE06 is a screened hybrid. A shift is a core electron's binding energy, as XPS sees it, less its element's mean in the perfect cell. An initial-state shift has no hole, and is that of the depth of r²SCAN's 1s level, for the metals too. A shift with the hole comes from the cost in total energy of taking an electron from one atom's O 1s, In 3d, Ga 2p or Zn 2p shell and out of the cell, while the valence electrons relax, without spin, and the atoms and the other core electrons are held. That cost less the 1s level's depth is set against its mean over eight O, or two atoms of that metal, drawn at random from the perfect cell, and the difference is added to the initial-state shift. A defect's cell is aligned with the perfect one on the levels of the half of the atoms that lie furthest from the defect. The atoms described are any hydroxyl's O, the nearest metal to any H on metal and, where electrons are trapped, the nearby metal or pair of metals whose spheres gain most s electrons in r²SCAN. Beside an H, those must also match the metals that hold the electrons in our DFT code. If that leaves no O or no metal, the most changed one is added, which is that within 4 Å whose 1s level the defect moves most, up or down. In, Ga and Zn count as bonded to O within 2.65, 2.35 and 2.5 Å, and to H within 2.45, 2.2 and 2.25, and H to O within 1.3. An initial-state shift can have the wrong sign beside a defect: in our first 450 or so defects, r²SCAN's hole added 0.4 to 1.0 eV at a hydroxyl, and took 0.3 to 1.0 eV from a metal with trapped electrons, 0.2 ± 0.1 from a hydride's metal and 0.1 ± 0.2 from an O beside a vacancy. Beside a charged defect that was alone, with no free carriers, the shifts would be roughly 0.2 eV higher for each positive charge and lower for each negative one, which can be 100% of them, and that isn't added. The few drawn atoms leave the zero of the shifts with a hole unsure by about 0.04 eV, or 8% of a shift of 0.5 eV. In five defects' cells, a cutoff of 600 eV or four k-points moved r²SCAN's shifts by at most 0.01 eV, or 2% of their mean size. Between gases, such shifts were within about 5% of those of PySCF with all electrons, though each metal had only two or three gases. No larger cell was tried, and no second code has repeated a film. Against hydroxyls' measured O 1s shifts in eight crystalline hydroxides and oxyhydroxides, r²SCAN's were 14% (0.16 eV) off on average, mostly too small, which passes our bar of 25%. LAK's and HSE06's were 12% off. In amorphous InGaZnO₄, ZnGa₂O₄ and ZnAl₂O₄, seven separations of O 1s from a metal's line, less the same in that metal's own oxide, were 92% (0.23 eV) off in r²SCAN, which misses that bar, though the sources themselves scatter by 0.1 to 0.3 eV. The shifts of metal–metal bonds in GaSe and InSe had the right sign and were 33% too small, but are too few for a test. No shift at a vacancy or a hydride was checked."], "members": [{"member": "cell 1, site 102", "note": "Its form is shallow in r²SCAN, and may ionise in a larger cell. Its form leaves a lasting rearrangement of the film. Its form is of a sort that in HSE06 is almost never as stable as charge +1, except in Ga-rich films with no In.", "r²SCAN": 0.0}, {"member": "cell 1, site 87", "note": "Its form is shallow in r²SCAN, and may ionise in a larger cell. Its form is of a sort that in HSE06 is almost never as stable as charge +1, except in Ga-rich films with no In.", "r²SCAN": 1.0}, {"member": "cell 2, site 136", "note": "Its form is shallow in r²SCAN, and may ionise in a larger cell. Its form leaves a lasting rearrangement of the film. Its form lies over another that a wider search found at its site. Its form is of a sort that in HSE06 is almost never as stable as charge +1, except in Ga-rich films with no In.", "r²SCAN": 0.0}, {"member": "cell 2, site 136, from a later search", "note": "Its form is shallow in r²SCAN, and may ionise in a larger cell. Its form lies over another that a wider search found at its site. Its form is of a sort that in HSE06 is almost never as stable as charge +1, except in Ga-rich films with no In.", "r²SCAN": -1.0}, {"member": "cell 2, site 144", "note": "Its form is shallow in r²SCAN, and may ionise in a larger cell. Its form is of a sort that in HSE06 is almost never as stable as charge +1, except in Ga-rich films with no In.", "r²SCAN": -1.0}, {"member": "cell 2, site 76", "note": "Its form is shallow in r²SCAN, and may ionise in a larger cell. Its form lies over another that a wider search found at its site. Its form is of a sort that in HSE06 is almost never as stable as charge +1, except in Ga-rich films with no In.", "r²SCAN": 0.0}, {"member": "cell 3, site 103", "note": "Its form is shallow in r²SCAN, and may ionise in a larger cell. Its form is of a sort that in HSE06 is almost never as stable as charge +1, except in Ga-rich films with no In.", "r²SCAN": 1.0}, {"member": "cell 3, site 142", "note": "Its form is shallow in r²SCAN, and may ionise in a larger cell. Its form is of a sort that in HSE06 is almost never as stable as charge +1, except in Ga-rich films with no In.", "r²SCAN": 0.0}, {"member": "cell 3, site 144", "note": "Its form is of a sort that in HSE06 is almost never as stable as charge +1, except in Ga-rich films with no In.", "r²SCAN": 1.0}, {"member": "cell 4, site 122", "note": "Its form is of a sort that in HSE06 is almost never as stable as charge +1, except in Ga-rich films with no In.", "r²SCAN": 0.0}, {"member": "cell 4, site 170", "note": "Its form is shallow in r²SCAN, and may ionise in a larger cell. Its form lies over another that a wider search found at its site. Its form is of a sort that in HSE06 is almost never as stable as charge +1, except in Ga-rich films with no In. Its form relaxes to another structure in HSE06.", "r²SCAN": 0.0}, {"member": "cell 5, site 78", "note": "Its form is shallow in r²SCAN, and may ionise in a larger cell. Its form is of a sort that in HSE06 is almost never as stable as charge +1, except in Ga-rich films with no In.", "r²SCAN": 0.0}, {"member": "cell 5, site 89", "note": "Its form is shallow in r²SCAN, and may ionise in a larger cell. Its form is of a sort that in HSE06 is almost never as stable as charge +1, except in Ga-rich films with no In.", "r²SCAN": 0.0}, {"member": "cell 6, site 169", "note": "Its form is shallow in r²SCAN, and may ionise in a larger cell. Its form lies over another that a wider search found at its site. Its form is of a sort that in HSE06 is almost never as stable as charge +1, except in Ga-rich films with no In.", "r²SCAN": -1.0}, {"member": "cell 7, site 149", "note": "Its form is shallow in r²SCAN, and may ionise in a larger cell. Its form leaves a lasting rearrangement of the film. Its form is of a sort that in HSE06 is almost never as stable as charge +1, except in Ga-rich films with no In. Its form relaxes to another structure in HSE06.", "r²SCAN": -1.0}, {"member": "cell 7, site 156", "note": "Its form lies over another that a wider search found at its site. Its form is of a sort that in HSE06 is almost never as stable as charge +1, except in Ga-rich films with no In.", "r²SCAN": -2.0}, {"member": "cell 7, site 156, from a later search", "note": "Its form is shallow in r²SCAN, and may ionise in a larger cell. Its form is of a sort that in HSE06 is almost never as stable as charge +1, except in Ga-rich films with no In.", "r²SCAN": -1.0}, {"member": "cell 8, site 112", "note": "Its form is shallow in r²SCAN, and may ionise in a larger cell. Its form is of a sort that in HSE06 is almost never as stable as charge +1, except in Ga-rich films with no In.", "r²SCAN": 0.0}]}, {"quantity": "the change from the perfect film in the mean initial-state shift of the O within 4 Å of the defect at charge +1, in eV", "methods_and_checks": ["Plane-wave PAW DFT in VASP 6.6.1, with the potentials In_d, Ga_d_GW, Zn, O and H, at 450 eV, in a periodic amorphous cell of about 72 metal atoms, made self-consistent at the one k-point (¼, ¼, ¼). Each run begins with a rough one in PBEsol, which in a charged cell gives a BRMIX warning, as it starts from neutral atoms. Every run is a single point at a structure that r²SCAN relaxed in our DFT code, in a cell that a learned potential had quenched. A defect's structure is a minimum from a search about one site. It needn't be the lowest there, nor its charge the stable one. The cell has one defect for about 100 O, and a uniform background cancels any charge. Its O are matched to the perfect film's by the least movement, which also names any vacant site, and a distance from the defect is from the nearest of that site and its H. r²SCAN and LAK are meta-GGAs, and HSE06 is a screened hybrid. A shift is a core electron's binding energy, as XPS sees it, less its element's mean in the perfect cell. An initial-state shift has no hole, and is that of the depth of r²SCAN's 1s level, for the metals too. A shift with the hole comes from the cost in total energy of taking an electron from one atom's O 1s, In 3d, Ga 2p or Zn 2p shell and out of the cell, while the valence electrons relax, without spin, and the atoms and the other core electrons are held. That cost less the 1s level's depth is set against its mean over eight O, or two atoms of that metal, drawn at random from the perfect cell, and the difference is added to the initial-state shift. A defect's cell is aligned with the perfect one on the levels of the half of the atoms that lie furthest from the defect. The atoms described are any hydroxyl's O, the nearest metal to any H on metal and, where electrons are trapped, the nearby metal or pair of metals whose spheres gain most s electrons in r²SCAN. Beside an H, those must also match the metals that hold the electrons in our DFT code. If that leaves no O or no metal, the most changed one is added, which is that within 4 Å whose 1s level the defect moves most, up or down. In, Ga and Zn count as bonded to O within 2.65, 2.35 and 2.5 Å, and to H within 2.45, 2.2 and 2.25, and H to O within 1.3. An initial-state shift can have the wrong sign beside a defect: in our first 450 or so defects, r²SCAN's hole added 0.4 to 1.0 eV at a hydroxyl, and took 0.3 to 1.0 eV from a metal with trapped electrons, 0.2 ± 0.1 from a hydride's metal and 0.1 ± 0.2 from an O beside a vacancy. Beside a charged defect that was alone, with no free carriers, the shifts would be roughly 0.2 eV higher for each positive charge and lower for each negative one, which can be 100% of them, and that isn't added. The few drawn atoms leave the zero of the shifts with a hole unsure by about 0.04 eV, or 8% of a shift of 0.5 eV. In five defects' cells, a cutoff of 600 eV or four k-points moved r²SCAN's shifts by at most 0.01 eV, or 2% of their mean size. Between gases, such shifts were within about 5% of those of PySCF with all electrons, though each metal had only two or three gases. No larger cell was tried, and no second code has repeated a film. Against hydroxyls' measured O 1s shifts in eight crystalline hydroxides and oxyhydroxides, r²SCAN's were 14% (0.16 eV) off on average, mostly too small, which passes our bar of 25%. LAK's and HSE06's were 12% off. In amorphous InGaZnO₄, ZnGa₂O₄ and ZnAl₂O₄, seven separations of O 1s from a metal's line, less the same in that metal's own oxide, were 92% (0.23 eV) off in r²SCAN, which misses that bar, though the sources themselves scatter by 0.1 to 0.3 eV. The shifts of metal–metal bonds in GaSe and InSe had the right sign and were 33% too small, but are too few for a test. No shift at a vacancy or a hydride was checked."], "members": [{"member": "cell 1, site 102", "note": "Its form lies over another that a wider search found at its site."}, {"member": "cell 1, site 148", "r²SCAN": 0.1}, {"member": "cell 1, site 87", "r²SCAN": 0.07}, {"member": "cell 2, site 136", "r²SCAN": 0.07}, {"member": "cell 2, site 144", "note": "Its form leaves a lasting rearrangement of the film.", "r²SCAN": -0.03}, {"member": "cell 2, site 76", "r²SCAN": 0.17}, {"member": "cell 3, site 103", "r²SCAN": 0.16}, {"member": "cell 3, site 142"}, {"member": "cell 3, site 144", "r²SCAN": -0.01}, {"member": "cell 4, site 122", "r²SCAN": 0.05}, {"member": "cell 4, site 145", "r²SCAN": 0.05}, {"member": "cell 4, site 170", "r²SCAN": 0.21}, {"member": "cell 5, site 76", "r²SCAN": 0.13}, {"member": "cell 5, site 78"}, {"member": "cell 5, site 89", "r²SCAN": 0.02}, {"member": "cell 6, site 129", "r²SCAN": 0.16}, {"member": "cell 6, site 169", "r²SCAN": 0.05}, {"member": "cell 6, site 172", "r²SCAN": 0.2}, {"member": "cell 7, site 149", "note": "Its form leaves a lasting rearrangement of the film. Its form relaxes to another structure in HSE06.", "r²SCAN": 0.24}, {"member": "cell 7, site 156", "r²SCAN": 0.08}, {"member": "cell 7, site 162", "note": "Its form leaves a lasting rearrangement of the film.", "r²SCAN": 0.03}, {"member": "cell 8, site 112", "r²SCAN": 0.04}, {"member": "cell 8, site 176", "r²SCAN": 0.07}, {"member": "cell 8, site 91", "r²SCAN": 0.18}]}, {"quantity": "the change from the perfect film in the number of the cell's O with an initial-state shift of over +0.8 eV at charge +1", "methods_and_checks": ["Plane-wave PAW DFT in VASP 6.6.1, with the potentials In_d, Ga_d_GW, Zn, O and H, at 450 eV, in a periodic amorphous cell of about 72 metal atoms, made self-consistent at the one k-point (¼, ¼, ¼). Each run begins with a rough one in PBEsol, which in a charged cell gives a BRMIX warning, as it starts from neutral atoms. Every run is a single point at a structure that r²SCAN relaxed in our DFT code, in a cell that a learned potential had quenched. A defect's structure is a minimum from a search about one site. It needn't be the lowest there, nor its charge the stable one. The cell has one defect for about 100 O, and a uniform background cancels any charge. Its O are matched to the perfect film's by the least movement, which also names any vacant site, and a distance from the defect is from the nearest of that site and its H. r²SCAN and LAK are meta-GGAs, and HSE06 is a screened hybrid. A shift is a core electron's binding energy, as XPS sees it, less its element's mean in the perfect cell. An initial-state shift has no hole, and is that of the depth of r²SCAN's 1s level, for the metals too. A shift with the hole comes from the cost in total energy of taking an electron from one atom's O 1s, In 3d, Ga 2p or Zn 2p shell and out of the cell, while the valence electrons relax, without spin, and the atoms and the other core electrons are held. That cost less the 1s level's depth is set against its mean over eight O, or two atoms of that metal, drawn at random from the perfect cell, and the difference is added to the initial-state shift. A defect's cell is aligned with the perfect one on the levels of the half of the atoms that lie furthest from the defect. The atoms described are any hydroxyl's O, the nearest metal to any H on metal and, where electrons are trapped, the nearby metal or pair of metals whose spheres gain most s electrons in r²SCAN. Beside an H, those must also match the metals that hold the electrons in our DFT code. If that leaves no O or no metal, the most changed one is added, which is that within 4 Å whose 1s level the defect moves most, up or down. In, Ga and Zn count as bonded to O within 2.65, 2.35 and 2.5 Å, and to H within 2.45, 2.2 and 2.25, and H to O within 1.3. An initial-state shift can have the wrong sign beside a defect: in our first 450 or so defects, r²SCAN's hole added 0.4 to 1.0 eV at a hydroxyl, and took 0.3 to 1.0 eV from a metal with trapped electrons, 0.2 ± 0.1 from a hydride's metal and 0.1 ± 0.2 from an O beside a vacancy. Beside a charged defect that was alone, with no free carriers, the shifts would be roughly 0.2 eV higher for each positive charge and lower for each negative one, which can be 100% of them, and that isn't added. The few drawn atoms leave the zero of the shifts with a hole unsure by about 0.04 eV, or 8% of a shift of 0.5 eV. In five defects' cells, a cutoff of 600 eV or four k-points moved r²SCAN's shifts by at most 0.01 eV, or 2% of their mean size. Between gases, such shifts were within about 5% of those of PySCF with all electrons, though each metal had only two or three gases. No larger cell was tried, and no second code has repeated a film. Against hydroxyls' measured O 1s shifts in eight crystalline hydroxides and oxyhydroxides, r²SCAN's were 14% (0.16 eV) off on average, mostly too small, which passes our bar of 25%. LAK's and HSE06's were 12% off. In amorphous InGaZnO₄, ZnGa₂O₄ and ZnAl₂O₄, seven separations of O 1s from a metal's line, less the same in that metal's own oxide, were 92% (0.23 eV) off in r²SCAN, which misses that bar, though the sources themselves scatter by 0.1 to 0.3 eV. The shifts of metal–metal bonds in GaSe and InSe had the right sign and were 33% too small, but are too few for a test. No shift at a vacancy or a hydride was checked."], "members": [{"member": "cell 1, site 102", "note": "Its form lies over another that a wider search found at its site.", "r²SCAN": 2.0}, {"member": "cell 1, site 148", "r²SCAN": 3.0}, {"member": "cell 1, site 87", "r²SCAN": 1.0}, {"member": "cell 2, site 136", "r²SCAN": 0.0}, {"member": "cell 2, site 144", "note": "Its form leaves a lasting rearrangement of the film.", "r²SCAN": 0.0}, {"member": "cell 2, site 76", "r²SCAN": 0.0}, {"member": "cell 3, site 103", "r²SCAN": 1.0}, {"member": "cell 3, site 142", "r²SCAN": 0.0}, {"member": "cell 3, site 144", "r²SCAN": 0.0}, {"member": "cell 4, site 122", "r²SCAN": 0.0}, {"member": "cell 4, site 145", "r²SCAN": 0.0}, {"member": "cell 4, site 170", "r²SCAN": 0.0}, {"member": "cell 5, site 76", "r²SCAN": 1.0}, {"member": "cell 5, site 78", "r²SCAN": 0.0}, {"member": "cell 5, site 89", "r²SCAN": 1.0}, {"member": "cell 6, site 129", "r²SCAN": -2.0}, {"member": "cell 6, site 169", "r²SCAN": -2.0}, {"member": "cell 6, site 172", "r²SCAN": 0.0}, {"member": "cell 7, site 149", "note": "Its form leaves a lasting rearrangement of the film. Its form relaxes to another structure in HSE06.", "r²SCAN": 0.0}, {"member": "cell 7, site 156", "r²SCAN": 0.0}, {"member": "cell 7, site 162", "note": "Its form leaves a lasting rearrangement of the film.", "r²SCAN": -1.0}, {"member": "cell 8, site 112", "r²SCAN": 0.0}, {"member": "cell 8, site 176", "r²SCAN": 0.0}, {"member": "cell 8, site 91", "r²SCAN": 0.0}]}, {"quantity": "the Ga 2p shift of the nearest metal to an H on metal at charge −1 (with two electrons trapped on metals), with the hole, in eV", "methods_and_checks": ["Plane-wave PAW DFT in VASP 6.6.1, with the potentials In_d, Ga_d_GW, Zn, O and H, at 450 eV, in a periodic amorphous cell of about 72 metal atoms, made self-consistent at the one k-point (¼, ¼, ¼). Each run begins with a rough one in PBEsol, which in a charged cell gives a BRMIX warning, as it starts from neutral atoms. Every run is a single point at a structure that r²SCAN relaxed in our DFT code, in a cell that a learned potential had quenched. A defect's structure is a minimum from a search about one site. It needn't be the lowest there, nor its charge the stable one. The cell has one defect for about 100 O, and a uniform background cancels any charge. Its O are matched to the perfect film's by the least movement, which also names any vacant site, and a distance from the defect is from the nearest of that site and its H. r²SCAN and LAK are meta-GGAs, and HSE06 is a screened hybrid. A shift is a core electron's binding energy, as XPS sees it, less its element's mean in the perfect cell. An initial-state shift has no hole, and is that of the depth of r²SCAN's 1s level, for the metals too. A shift with the hole comes from the cost in total energy of taking an electron from one atom's O 1s, In 3d, Ga 2p or Zn 2p shell and out of the cell, while the valence electrons relax, without spin, and the atoms and the other core electrons are held. That cost less the 1s level's depth is set against its mean over eight O, or two atoms of that metal, drawn at random from the perfect cell, and the difference is added to the initial-state shift. A defect's cell is aligned with the perfect one on the levels of the half of the atoms that lie furthest from the defect. The atoms described are any hydroxyl's O, the nearest metal to any H on metal and, where electrons are trapped, the nearby metal or pair of metals whose spheres gain most s electrons in r²SCAN. Beside an H, those must also match the metals that hold the electrons in our DFT code. If that leaves no O or no metal, the most changed one is added, which is that within 4 Å whose 1s level the defect moves most, up or down. In, Ga and Zn count as bonded to O within 2.65, 2.35 and 2.5 Å, and to H within 2.45, 2.2 and 2.25, and H to O within 1.3. An initial-state shift can have the wrong sign beside a defect: in our first 450 or so defects, r²SCAN's hole added 0.4 to 1.0 eV at a hydroxyl, and took 0.3 to 1.0 eV from a metal with trapped electrons, 0.2 ± 0.1 from a hydride's metal and 0.1 ± 0.2 from an O beside a vacancy. Beside a charged defect that was alone, with no free carriers, the shifts would be roughly 0.2 eV higher for each positive charge and lower for each negative one, which can be 100% of them, and that isn't added. The few drawn atoms leave the zero of the shifts with a hole unsure by about 0.04 eV, or 8% of a shift of 0.5 eV. In five defects' cells, a cutoff of 600 eV or four k-points moved r²SCAN's shifts by at most 0.01 eV, or 2% of their mean size. Between gases, such shifts were within about 5% of those of PySCF with all electrons, though each metal had only two or three gases. No larger cell was tried, and no second code has repeated a film. Against hydroxyls' measured O 1s shifts in eight crystalline hydroxides and oxyhydroxides, r²SCAN's were 14% (0.16 eV) off on average, mostly too small, which passes our bar of 25%. LAK's and HSE06's were 12% off. In amorphous InGaZnO₄, ZnGa₂O₄ and ZnAl₂O₄, seven separations of O 1s from a metal's line, less the same in that metal's own oxide, were 92% (0.23 eV) off in r²SCAN, which misses that bar, though the sources themselves scatter by 0.1 to 0.3 eV. The shifts of metal–metal bonds in GaSe and InSe had the right sign and were 33% too small, but are too few for a test. No shift at a vacancy or a hydride was checked."], "members": [{"member": "cell 1, site 102, Ga 57 (3 O and 1 H)", "note": "Its form is shallow in r²SCAN, and may ionise in a larger cell. Its form leaves a lasting rearrangement of the film. Its form is of a sort that in HSE06 is almost never as stable as charge +1, except in Ga-rich films with no In.", "r²SCAN": -0.11, "HSE06": -0.11}, {"member": "cell 2, site 136, Ga 63 (4 O and 1 H)", "note": "Its form is shallow in r²SCAN, and may ionise in a larger cell. Its form leaves a lasting rearrangement of the film. Its form lies over another that a wider search found at its site. Its form is of a sort that in HSE06 is almost never as stable as charge +1, except in Ga-rich films with no In.", "r²SCAN": 0.16, "HSE06": 0.16}, {"member": "cell 2, site 144, Ga 66 (3 O and 1 H)", "note": "Its form is shallow in r²SCAN, and may ionise in a larger cell. Its form is of a sort that in HSE06 is almost never as stable as charge +1, except in Ga-rich films with no In.", "r²SCAN": 0.05, "LAK": 0.07, "HSE06": 0.05}, {"member": "cell 2, site 76, Ga 56 (3 O and 1 H)", "note": "Its form is shallow in r²SCAN, and may ionise in a larger cell. Its form lies over another that a wider search found at its site. Its form is of a sort that in HSE06 is almost never as stable as charge +1, except in Ga-rich films with no In."}, {"note": "Its form is shallow in r²SCAN, and may ionise in a larger cell. Its form is of a sort that in HSE06 is almost never as stable as charge +1, except in Ga-rich films with no In.", "r²SCAN": -0.09, "LAK": -0.1, "HSE06": -0.17}, {"member": "cell 3, site 144, Ga 60 (3 O and 1 H)", "note": "Its form is of a sort that in HSE06 is almost never as stable as charge +1, except in Ga-rich films with no In.", "r²SCAN": -0.01, "LAK": -0.01, "HSE06": -0.01}, {"member": "cell 5, site 78, Ga 67 (5 O and 1 H)", "note": "Its form is shallow in r²SCAN, and may ionise in a larger cell. Its form is of a sort that in HSE06 is almost never as stable as charge +1, except in Ga-rich films with no In.", "r²SCAN": -0.04, "LAK": -0.02, "HSE06": -0.03}, {"member": "cell 7, site 149, Ga 67 (3 O and 1 H)", "note": "Its form is shallow in r²SCAN, and may ionise in a larger cell. Its form leaves a lasting rearrangement of the film. Its form is of a sort that in HSE06 is almost never as stable as charge +1, except in Ga-rich films with no In. Its form relaxes to another structure in HSE06.", "LAK": -0.17, "HSE06": -0.18}]}, {"quantity": "the Ga 2p shift of the nearest metal to an H on metal at charge +1, with the hole, in eV", "methods_and_checks": ["Plane-wave PAW DFT in VASP 6.6.1, with the potentials In_d, Ga_d_GW, Zn, O and H, at 450 eV, in a periodic amorphous cell of about 72 metal atoms, made self-consistent at the one k-point (¼, ¼, ¼). Each run begins with a rough one in PBEsol, which in a charged cell gives a BRMIX warning, as it starts from neutral atoms. Every run is a single point at a structure that r²SCAN relaxed in our DFT code, in a cell that a learned potential had quenched. A defect's structure is a minimum from a search about one site. It needn't be the lowest there, nor its charge the stable one. The cell has one defect for about 100 O, and a uniform background cancels any charge. Its O are matched to the perfect film's by the least movement, which also names any vacant site, and a distance from the defect is from the nearest of that site and its H. r²SCAN and LAK are meta-GGAs, and HSE06 is a screened hybrid. A shift is a core electron's binding energy, as XPS sees it, less its element's mean in the perfect cell. An initial-state shift has no hole, and is that of the depth of r²SCAN's 1s level, for the metals too. A shift with the hole comes from the cost in total energy of taking an electron from one atom's O 1s, In 3d, Ga 2p or Zn 2p shell and out of the cell, while the valence electrons relax, without spin, and the atoms and the other core electrons are held. That cost less the 1s level's depth is set against its mean over eight O, or two atoms of that metal, drawn at random from the perfect cell, and the difference is added to the initial-state shift. A defect's cell is aligned with the perfect one on the levels of the half of the atoms that lie furthest from the defect. The atoms described are any hydroxyl's O, the nearest metal to any H on metal and, where electrons are trapped, the nearby metal or pair of metals whose spheres gain most s electrons in r²SCAN. Beside an H, those must also match the metals that hold the electrons in our DFT code. If that leaves no O or no metal, the most changed one is added, which is that within 4 Å whose 1s level the defect moves most, up or down. In, Ga and Zn count as bonded to O within 2.65, 2.35 and 2.5 Å, and to H within 2.45, 2.2 and 2.25, and H to O within 1.3. An initial-state shift can have the wrong sign beside a defect: in our first 450 or so defects, r²SCAN's hole added 0.4 to 1.0 eV at a hydroxyl, and took 0.3 to 1.0 eV from a metal with trapped electrons, 0.2 ± 0.1 from a hydride's metal and 0.1 ± 0.2 from an O beside a vacancy. Beside a charged defect that was alone, with no free carriers, the shifts would be roughly 0.2 eV higher for each positive charge and lower for each negative one, which can be 100% of them, and that isn't added. The few drawn atoms leave the zero of the shifts with a hole unsure by about 0.04 eV, or 8% of a shift of 0.5 eV. In five defects' cells, a cutoff of 600 eV or four k-points moved r²SCAN's shifts by at most 0.01 eV, or 2% of their mean size. Between gases, such shifts were within about 5% of those of PySCF with all electrons, though each metal had only two or three gases. No larger cell was tried, and no second code has repeated a film. Against hydroxyls' measured O 1s shifts in eight crystalline hydroxides and oxyhydroxides, r²SCAN's were 14% (0.16 eV) off on average, mostly too small, which passes our bar of 25%. LAK's and HSE06's were 12% off. In amorphous InGaZnO₄, ZnGa₂O₄ and ZnAl₂O₄, seven separations of O 1s from a metal's line, less the same in that metal's own oxide, were 92% (0.23 eV) off in r²SCAN, which misses that bar, though the sources themselves scatter by 0.1 to 0.3 eV. The shifts of metal–metal bonds in GaSe and InSe had the right sign and were 33% too small, but are too few for a test. No shift at a vacancy or a hydride was checked."], "members": [{"member": "cell 1, site 102, Ga 57 (3 O and 1 H)", "note": "Its form lies over another that a wider search found at its site.", "r²SCAN": -0.1, "LAK": -0.13, "HSE06": -0.08}, {"member": "cell 1, site 148, Ga 60 (4 O and 1 H)", "r²SCAN": 0.27, "LAK": 0.26, "HSE06": 0.29}, {"member": "cell 1, site 87, Ga 68 (3 O and 1 H)"}, {"member": "cell 2, site 76, Ga 56 (3 O and 1 H)", "r²SCAN": 0.03, "LAK": 0.05, "HSE06": 0.04}, {"member": "cell 3, site 144, Ga 60 (3 O and 1 H)", "r²SCAN": 0.27, "LAK": 0.29, "HSE06": 0.24}, {"member": "cell 4, site 122, Ga 65 (3 O and 1 H)", "r²SCAN": 0.39, "LAK": 0.4, "HSE06": 0.39}, {"member": "cell 5, site 76, Ga 68 (4 O and 1 H)", "r²SCAN": -0.06, "LAK": -0.05, "HSE06": -0.06}, {"member": "cell 7, site 149, Ga 67 (3 O and 1 H)", "note": "Its form leaves a lasting rearrangement of the film. Its form relaxes to another structure in HSE06.", "r²SCAN": -0.11, "LAK": -0.11, "HSE06": -0.14}, {"member": "cell 8, site 91, Ga 62 (4 O and 1 H)", "LAK": 0.26, "HSE06": 0.27}]}, {"quantity": "the In 3d shift of a metal with a share of the trapped electrons at charge −1 (with two electrons trapped on metals), with the hole, in eV", "methods_and_checks": ["Plane-wave PAW DFT in VASP 6.6.1, with the potentials In_d, Ga_d_GW, Zn, O and H, at 450 eV, in a periodic amorphous cell of about 72 metal atoms, made self-consistent at the one k-point (¼, ¼, ¼). Each run begins with a rough one in PBEsol, which in a charged cell gives a BRMIX warning, as it starts from neutral atoms. Every run is a single point at a structure that r²SCAN relaxed in our DFT code, in a cell that a learned potential had quenched. A defect's structure is a minimum from a search about one site. It needn't be the lowest there, nor its charge the stable one. The cell has one defect for about 100 O, and a uniform background cancels any charge. Its O are matched to the perfect film's by the least movement, which also names any vacant site, and a distance from the defect is from the nearest of that site and its H. r²SCAN and LAK are meta-GGAs, and HSE06 is a screened hybrid. A shift is a core electron's binding energy, as XPS sees it, less its element's mean in the perfect cell. An initial-state shift has no hole, and is that of the depth of r²SCAN's 1s level, for the metals too. A shift with the hole comes from the cost in total energy of taking an electron from one atom's O 1s, In 3d, Ga 2p or Zn 2p shell and out of the cell, while the valence electrons relax, without spin, and the atoms and the other core electrons are held. That cost less the 1s level's depth is set against its mean over eight O, or two atoms of that metal, drawn at random from the perfect cell, and the difference is added to the initial-state shift. A defect's cell is aligned with the perfect one on the levels of the half of the atoms that lie furthest from the defect. The atoms described are any hydroxyl's O, the nearest metal to any H on metal and, where electrons are trapped, the nearby metal or pair of metals whose spheres gain most s electrons in r²SCAN. Beside an H, those must also match the metals that hold the electrons in our DFT code. If that leaves no O or no metal, the most changed one is added, which is that within 4 Å whose 1s level the defect moves most, up or down. In, Ga and Zn count as bonded to O within 2.65, 2.35 and 2.5 Å, and to H within 2.45, 2.2 and 2.25, and H to O within 1.3. An initial-state shift can have the wrong sign beside a defect: in our first 450 or so defects, r²SCAN's hole added 0.4 to 1.0 eV at a hydroxyl, and took 0.3 to 1.0 eV from a metal with trapped electrons, 0.2 ± 0.1 from a hydride's metal and 0.1 ± 0.2 from an O beside a vacancy. Beside a charged defect that was alone, with no free carriers, the shifts would be roughly 0.2 eV higher for each positive charge and lower for each negative one, which can be 100% of them, and that isn't added. The few drawn atoms leave the zero of the shifts with a hole unsure by about 0.04 eV, or 8% of a shift of 0.5 eV. In five defects' cells, a cutoff of 600 eV or four k-points moved r²SCAN's shifts by at most 0.01 eV, or 2% of their mean size. Between gases, such shifts were within about 5% of those of PySCF with all electrons, though each metal had only two or three gases. No larger cell was tried, and no second code has repeated a film. Against hydroxyls' measured O 1s shifts in eight crystalline hydroxides and oxyhydroxides, r²SCAN's were 14% (0.16 eV) off on average, mostly too small, which passes our bar of 25%. LAK's and HSE06's were 12% off. In amorphous InGaZnO₄, ZnGa₂O₄ and ZnAl₂O₄, seven separations of O 1s from a metal's line, less the same in that metal's own oxide, were 92% (0.23 eV) off in r²SCAN, which misses that bar, though the sources themselves scatter by 0.1 to 0.3 eV. The shifts of metal–metal bonds in GaSe and InSe had the right sign and were 33% too small, but are too few for a test. No shift at a vacancy or a hydride was checked."], "members": [{"member": "cell 1, site 102, In 48 (4 O)", "note": "Its form is shallow in r²SCAN, and may ionise in a larger cell. Its form leaves a lasting rearrangement of the film. Its form is of a sort that in HSE06 is almost never as stable as charge +1, except in Ga-rich films with no In.", "r²SCAN": -0.52, "HSE06": -0.62}, {"member": "cell 1, site 102, In 6 (4 O)", "note": "Its form is shallow in r²SCAN, and may ionise in a larger cell. Its form leaves a lasting rearrangement of the film. Its form is of a sort that in HSE06 is almost never as stable as charge +1, except in Ga-rich films with no In.", "r²SCAN": -0.79, "LAK": -0.84, "HSE06": -0.89}, {"member": "cell 1, site 87, In 38 (5 O)", "note": "Its form is shallow in r²SCAN, and may ionise in a larger cell. Its form is of a sort that in HSE06 is almost never as stable as charge +1, except in Ga-rich films with no In.", "LAK": -0.68, "HSE06": -0.71}, {"member": "cell 2, site 136, In 51 (3 O)", "note": "Its form is shallow in r²SCAN, and may ionise in a larger cell. Its form leaves a lasting rearrangement of the film. Its form lies over another that a wider search found at its site. Its form is of a sort that in HSE06 is almost never as stable as charge +1, except in Ga-rich films with no In.", "r²SCAN": -0.71, "LAK": -0.77, "HSE06": -0.8}, {"member": "cell 2, site 136, from a later search, In 12 (4 O)", "note": "Its form is shallow in r²SCAN, and may ionise in a larger cell. Its form lies over another that a wider search found at its site. Its form is of a sort that in HSE06 is almost never as stable as charge +1, except in Ga-rich films with no In.", "r²SCAN": -0.42, "LAK": -0.47, "HSE06": -0.46}, {"member": "cell 2, site 144, In 32 (5 O)", "note": "Its form is shallow in r²SCAN, and may ionise in a larger cell. Its form is of a sort that in HSE06 is almost never as stable as charge +1, except in Ga-rich films with no In.", "r²SCAN": -0.45, "LAK": -0.5, "HSE06": -0.53}, {"member": "cell 2, site 144, In 8 (4 O)", "note": "Its form is shallow in r²SCAN, and may ionise in a larger cell. Its form is of a sort that in HSE06 is almost never as stable as charge +1, except in Ga-rich films with no In.", "r²SCAN": -0.54, "LAK": -0.57, "HSE06": -0.63}, {"member": "cell 2, site 76, In 0 (4 O)", "note": "Its form is shallow in r²SCAN, and may ionise in a larger cell. Its form lies over another that a wider search found at its site. Its form is of a sort that in HSE06 is almost never as stable as charge +1, except in Ga-rich films with no In.", "r²SCAN": -0.52, "LAK": -0.54, "HSE06": -0.6}, {"member": "cell 3, site 144, In 37 (3 O)", "note": "Its form is of a sort that in HSE06 is almost never as stable as charge +1, except in Ga-rich films with no In.", "r²SCAN": -0.13, "HSE06": -0.13}, {"member": "cell 3, site 144, In 50 (4 O)", "note": "Its form is of a sort that in HSE06 is almost never as stable as charge +1, except in Ga-rich films with no In.", "HSE06": -0.27}, {"member": "cell 4, site 122, In 49 (4 O)", "note": "Its form is of a sort that in HSE06 is almost never as stable as charge +1, except in Ga-rich films with no In.", "r²SCAN": -0.63, "LAK": -0.65, "HSE06": -0.7}, {"member": "cell 4, site 170, In 12 (3 O)", "note": "Its form is shallow in r²SCAN, and may ionise in a larger cell. Its form lies over another that a wider search found at its site. Its form is of a sort that in HSE06 is almost never as stable as charge +1, except in Ga-rich films with no In. Its form relaxes to another structure in HSE06.", "r²SCAN": -0.28, "LAK": -0.28, "HSE06": -0.3}, {"member": "cell 4, site 170, In 23 (5 O)", "note": "Its form is shallow in r²SCAN, and may ionise in a larger cell. Its form lies over another that a wider search found at its site. Its form is of a sort that in HSE06 is almost never as stable as charge +1, except in Ga-rich films with no In. Its form relaxes to another structure in HSE06.", "HSE06": -0.38}, {"member": "cell 5, site 78, In 19 (4 O)", "note": "Its form is shallow in r²SCAN, and may ionise in a larger cell. Its form is of a sort that in HSE06 is almost never as stable as charge +1, except in Ga-rich films with no In.", "r²SCAN": -0.24, "LAK": -0.3, "HSE06": -0.28}, {"member": "cell 5, site 78, In 41 (4 O)", "note": "Its form is shallow in r²SCAN, and may ionise in a larger cell. Its form is of a sort that in HSE06 is almost never as stable as charge +1, except in Ga-rich films with no In.", "LAK": -0.36, "HSE06": -0.39}, {"member": "cell 5, site 89, In 10 (4 O)", "note": "Its form is shallow in r²SCAN, and may ionise in a larger cell. Its form is of a sort that in HSE06 is almost never as stable as charge +1, except in Ga-rich films with no In.", "r²SCAN": -0.57, "LAK": -0.63, "HSE06": -0.64}, {"member": "cell 5, site 89, In 23 (4 O)", "note": "Its form is shallow in r²SCAN, and may ionise in a larger cell. Its form is of a sort that in HSE06 is almost never as stable as charge +1, except in Ga-rich films with no In.", "LAK": -0.66, "HSE06": -0.65}, {"member": "cell 6, site 169, In 1 (3 O and 1 H)", "note": "Its form is shallow in r²SCAN, and may ionise in a larger cell. Its form lies over another that a wider search found at its site. Its form is of a sort that in HSE06 is almost never as stable as charge +1, except in Ga-rich films with no In.", "HSE06": -0.17}, {"member": "cell 6, site 169, In 15 (5 O)", "note": "Its form is shallow in r²SCAN, and may ionise in a larger cell. Its form lies over another that a wider search found at its site. Its form is of a sort that in HSE06 is almost never as stable as charge +1, except in Ga-rich films with no In.", "r²SCAN": -0.4, "LAK": -0.44, "HSE06": -0.44}, {"member": "cell 7, site 156, In 49 (4 O)", "note": "Its form lies over another that a wider search found at its site. Its form is of a sort that in HSE06 is almost never as stable as charge +1, except in Ga-rich films with no In.", "r²SCAN": -0.75, "LAK": -0.76, "HSE06": -0.81}, {"member": "cell 7, site 156, In 9 (5 O)", "note": "Its form lies over another that a wider search found at its site. Its form is of a sort that in HSE06 is almost never as stable as charge +1, except in Ga-rich films with no In.", "r²SCAN": -0.21, "LAK": -0.17, "HSE06": -0.26}, {"member": "cell 7, site 156, from a later search, In 14 (5 O)", "note": "Its form is shallow in r²SCAN, and may ionise in a larger cell. Its form is of a sort that in HSE06 is almost never as stable as charge +1, except in Ga-rich films with no In.", "r²SCAN": -0.53, "LAK": -0.54, "HSE06": -0.64}, {"member": "cell 7, site 156, from a later search, In 20 (4 O)", "note": "Its form is shallow in r²SCAN, and may ionise in a larger cell. Its form is of a sort that in HSE06 is almost never as stable as charge +1, except in Ga-rich films with no In.", "HSE06": -0.72}, {"member": "cell 8, site 112, In 30 (4 O)", "note": "Its form is shallow in r²SCAN, and may ionise in a larger cell. Its form is of a sort that in HSE06 is almost never as stable as charge +1, except in Ga-rich films with no In.", "r²SCAN": -0.64, "LAK": -0.66, "HSE06": -0.78}]}, {"quantity": "the O 1s shift of the most changed O within 4 Å at charge −1 (with two electrons trapped on metals), with the hole, in eV", "methods_and_checks": ["Plane-wave PAW DFT in VASP 6.6.1, with the potentials In_d, Ga_d_GW, Zn, O and H, at 450 eV, in a periodic amorphous cell of about 72 metal atoms, made self-consistent at the one k-point (¼, ¼, ¼). Each run begins with a rough one in PBEsol, which in a charged cell gives a BRMIX warning, as it starts from neutral atoms. Every run is a single point at a structure that r²SCAN relaxed in our DFT code, in a cell that a learned potential had quenched. A defect's structure is a minimum from a search about one site. It needn't be the lowest there, nor its charge the stable one. The cell has one defect for about 100 O, and a uniform background cancels any charge. Its O are matched to the perfect film's by the least movement, which also names any vacant site, and a distance from the defect is from the nearest of that site and its H. r²SCAN and LAK are meta-GGAs, and HSE06 is a screened hybrid. A shift is a core electron's binding energy, as XPS sees it, less its element's mean in the perfect cell. An initial-state shift has no hole, and is that of the depth of r²SCAN's 1s level, for the metals too. A shift with the hole comes from the cost in total energy of taking an electron from one atom's O 1s, In 3d, Ga 2p or Zn 2p shell and out of the cell, while the valence electrons relax, without spin, and the atoms and the other core electrons are held. That cost less the 1s level's depth is set against its mean over eight O, or two atoms of that metal, drawn at random from the perfect cell, and the difference is added to the initial-state shift. A defect's cell is aligned with the perfect one on the levels of the half of the atoms that lie furthest from the defect. The atoms described are any hydroxyl's O, the nearest metal to any H on metal and, where electrons are trapped, the nearby metal or pair of metals whose spheres gain most s electrons in r²SCAN. Beside an H, those must also match the metals that hold the electrons in our DFT code. If that leaves no O or no metal, the most changed one is added, which is that within 4 Å whose 1s level the defect moves most, up or down. In, Ga and Zn count as bonded to O within 2.65, 2.35 and 2.5 Å, and to H within 2.45, 2.2 and 2.25, and H to O within 1.3. An initial-state shift can have the wrong sign beside a defect: in our first 450 or so defects, r²SCAN's hole added 0.4 to 1.0 eV at a hydroxyl, and took 0.3 to 1.0 eV from a metal with trapped electrons, 0.2 ± 0.1 from a hydride's metal and 0.1 ± 0.2 from an O beside a vacancy. Beside a charged defect that was alone, with no free carriers, the shifts would be roughly 0.2 eV higher for each positive charge and lower for each negative one, which can be 100% of them, and that isn't added. The few drawn atoms leave the zero of the shifts with a hole unsure by about 0.04 eV, or 8% of a shift of 0.5 eV. In five defects' cells, a cutoff of 600 eV or four k-points moved r²SCAN's shifts by at most 0.01 eV, or 2% of their mean size. Between gases, such shifts were within about 5% of those of PySCF with all electrons, though each metal had only two or three gases. No larger cell was tried, and no second code has repeated a film. Against hydroxyls' measured O 1s shifts in eight crystalline hydroxides and oxyhydroxides, r²SCAN's were 14% (0.16 eV) off on average, mostly too small, which passes our bar of 25%. LAK's and HSE06's were 12% off. In amorphous InGaZnO₄, ZnGa₂O₄ and ZnAl₂O₄, seven separations of O 1s from a metal's line, less the same in that metal's own oxide, were 92% (0.23 eV) off in r²SCAN, which misses that bar, though the sources themselves scatter by 0.1 to 0.3 eV. The shifts of metal–metal bonds in GaSe and InSe had the right sign and were 33% too small, but are too few for a test. No shift at a vacancy or a hydride was checked."], "members": [{"member": "cell 1, site 102, O 118 (In2Ga)", "note": "Its form is shallow in r²SCAN, and may ionise in a larger cell. Its form leaves a lasting rearrangement of the film. Its form is of a sort that in HSE06 is almost never as stable as charge +1, except in Ga-rich films with no In.", "r²SCAN": 0.47, "HSE06": 0.47}, {"member": "cell 1, site 87, O 144 (In3)", "note": "Its form is shallow in r²SCAN, and may ionise in a larger cell. Its form is of a sort that in HSE06 is almost never as stable as charge +1, except in Ga-rich films with no In.", "r²SCAN": -0.87, "LAK": -0.9, "HSE06": -0.93}, {"member": "cell 2, site 136, O 155 (In3)", "note": "Its form is shallow in r²SCAN, and may ionise in a larger cell. Its form leaves a lasting rearrangement of the film. Its form lies over another that a wider search found at its site. Its form is of a sort that in HSE06 is almost never as stable as charge +1, except in Ga-rich films with no In.", "LAK": -0.37}, {"member": "cell 2, site 136, from a later search, O 114 (In3Ga)", "note": "Its form is shallow in r²SCAN, and may ionise in a larger cell. Its form lies over another that a wider search found at its site. Its form is of a sort that in HSE06 is almost never as stable as charge +1, except in Ga-rich films with no In.", "r²SCAN": 0.04, "LAK": -0.01, "HSE06": 0.04}, {"member": "cell 2, site 144, O 109 (In2Ga)", "note": "Its form is shallow in r²SCAN, and may ionise in a larger cell. Its form is of a sort that in HSE06 is almost never as stable as charge +1, except in Ga-rich films with no In.", "r²SCAN": 0.12, "LAK": 0.11, "HSE06": 0.09}, {"member": "cell 2, site 76, O 162 (In2Ga)", "note": "Its form is shallow in r²SCAN, and may ionise in a larger cell. Its form lies over another that a wider search found at its site. Its form is of a sort that in HSE06 is almost never as stable as charge +1, except in Ga-rich films with no In.", "r²SCAN": -0.3}, {"note": "Its form is shallow in r²SCAN, and may ionise in a larger cell. Its form is of a sort that in HSE06 is almost never as stable as charge +1, except in Ga-rich films with no In.", "r²SCAN": 0.08, "LAK": 0.07, "HSE06": 0.08}, {"note": "Its form is shallow in r²SCAN, and may ionise in a larger cell. Its form is of a sort that in HSE06 is almost never as stable as charge +1, except in Ga-rich films with no In.", "r²SCAN": -0.27, "LAK": -0.3, "HSE06": -0.29}, {"member": "cell 3, site 144, O 162 (In3)", "note": "Its form is of a sort that in HSE06 is almost never as stable as charge +1, except in Ga-rich films with no In.", "r²SCAN": -0.68, "LAK": -0.72, "HSE06": -0.72}, {"member": "cell 4, site 122, O 146 (In2Ga)", "note": "Its form is of a sort that in HSE06 is almost never as stable as charge +1, except in Ga-rich films with no In.", "LAK": -0.66, "HSE06": -0.62}, {"member": "cell 4, site 170, O 93 (In3)", "note": "Its form is shallow in r²SCAN, and may ionise in a larger cell. Its form lies over another that a wider search found at its site. Its form is of a sort that in HSE06 is almost never as stable as charge +1, except in Ga-rich films with no In. Its form relaxes to another structure in HSE06.", "r²SCAN": -0.72, "LAK": -0.73, "HSE06": -0.74}, {"member": "cell 5, site 78, O 149 (In4)", "note": "Its form is shallow in r²SCAN, and may ionise in a larger cell. Its form is of a sort that in HSE06 is almost never as stable as charge +1, except in Ga-rich films with no In.", "LAK": -0.29, "HSE06": -0.28}, {"member": "cell 5, site 89, O 79 (In3Ga)", "note": "Its form is shallow in r²SCAN, and may ionise in a larger cell. Its form is of a sort that in HSE06 is almost never as stable as charge +1, except in Ga-rich films with no In.", "r²SCAN": -0.6, "LAK": -0.66, "HSE06": -0.66}, {"member": "cell 6, site 169, O 126 (InGa2)", "note": "Its form is shallow in r²SCAN, and may ionise in a larger cell. Its form lies over another that a wider search found at its site. Its form is of a sort that in HSE06 is almost never as stable as charge +1, except in Ga-rich films with no In.", "r²SCAN": 0.18, "LAK": 0.19}, {"member": "cell 7, site 149, O 85 (In2Ga)", "note": "Its form is shallow in r²SCAN, and may ionise in a larger cell. Its form leaves a lasting rearrangement of the film. Its form is of a sort that in HSE06 is almost never as stable as charge +1, except in Ga-rich films with no In. Its form relaxes to another structure in HSE06.", "r²SCAN": -0.18, "HSE06": -0.22}, {"member": "cell 7, site 156, O 133 (In3)", "note": "Its form lies over another that a wider search found at its site. Its form is of a sort that in HSE06 is almost never as stable as charge +1, except in Ga-rich films with no In.", "r²SCAN": -0.78, "LAK": -0.82, "HSE06": -0.81}, {"member": "cell 7, site 156, from a later search, O 163 (In3)", "note": "Its form is shallow in r²SCAN, and may ionise in a larger cell. Its form is of a sort that in HSE06 is almost never as stable as charge +1, except in Ga-rich films with no In.", "r²SCAN": -0.73, "LAK": -0.75, "HSE06": -0.78}, {"member": "cell 8, site 112, O 136 (In3Ga)", "note": "Its form is shallow in r²SCAN, and may ionise in a larger cell. Its form is of a sort that in HSE06 is almost never as stable as charge +1, except in Ga-rich films with no In.", "r²SCAN": 0.41, "LAK": 0.42, "HSE06": 0.42}]}, {"quantity": "the O 1s shift of the most changed O within 4 Å at charge +1, with the hole, in eV", "methods_and_checks": ["Plane-wave PAW DFT in VASP 6.6.1, with the potentials In_d, Ga_d_GW, Zn, O and H, at 450 eV, in a periodic amorphous cell of about 72 metal atoms, made self-consistent at the one k-point (¼, ¼, ¼). Each run begins with a rough one in PBEsol, which in a charged cell gives a BRMIX warning, as it starts from neutral atoms. Every run is a single point at a structure that r²SCAN relaxed in our DFT code, in a cell that a learned potential had quenched. A defect's structure is a minimum from a search about one site. It needn't be the lowest there, nor its charge the stable one. The cell has one defect for about 100 O, and a uniform background cancels any charge. Its O are matched to the perfect film's by the least movement, which also names any vacant site, and a distance from the defect is from the nearest of that site and its H. r²SCAN and LAK are meta-GGAs, and HSE06 is a screened hybrid. A shift is a core electron's binding energy, as XPS sees it, less its element's mean in the perfect cell. An initial-state shift has no hole, and is that of the depth of r²SCAN's 1s level, for the metals too. A shift with the hole comes from the cost in total energy of taking an electron from one atom's O 1s, In 3d, Ga 2p or Zn 2p shell and out of the cell, while the valence electrons relax, without spin, and the atoms and the other core electrons are held. That cost less the 1s level's depth is set against its mean over eight O, or two atoms of that metal, drawn at random from the perfect cell, and the difference is added to the initial-state shift. A defect's cell is aligned with the perfect one on the levels of the half of the atoms that lie furthest from the defect. The atoms described are any hydroxyl's O, the nearest metal to any H on metal and, where electrons are trapped, the nearby metal or pair of metals whose spheres gain most s electrons in r²SCAN. Beside an H, those must also match the metals that hold the electrons in our DFT code. If that leaves no O or no metal, the most changed one is added, which is that within 4 Å whose 1s level the defect moves most, up or down. In, Ga and Zn count as bonded to O within 2.65, 2.35 and 2.5 Å, and to H within 2.45, 2.2 and 2.25, and H to O within 1.3. An initial-state shift can have the wrong sign beside a defect: in our first 450 or so defects, r²SCAN's hole added 0.4 to 1.0 eV at a hydroxyl, and took 0.3 to 1.0 eV from a metal with trapped electrons, 0.2 ± 0.1 from a hydride's metal and 0.1 ± 0.2 from an O beside a vacancy. Beside a charged defect that was alone, with no free carriers, the shifts would be roughly 0.2 eV higher for each positive charge and lower for each negative one, which can be 100% of them, and that isn't added. The few drawn atoms leave the zero of the shifts with a hole unsure by about 0.04 eV, or 8% of a shift of 0.5 eV. In five defects' cells, a cutoff of 600 eV or four k-points moved r²SCAN's shifts by at most 0.01 eV, or 2% of their mean size. Between gases, such shifts were within about 5% of those of PySCF with all electrons, though each metal had only two or three gases. No larger cell was tried, and no second code has repeated a film. Against hydroxyls' measured O 1s shifts in eight crystalline hydroxides and oxyhydroxides, r²SCAN's were 14% (0.16 eV) off on average, mostly too small, which passes our bar of 25%. LAK's and HSE06's were 12% off. In amorphous InGaZnO₄, ZnGa₂O₄ and ZnAl₂O₄, seven separations of O 1s from a metal's line, less the same in that metal's own oxide, were 92% (0.23 eV) off in r²SCAN, which misses that bar, though the sources themselves scatter by 0.1 to 0.3 eV. The shifts of metal–metal bonds in GaSe and InSe had the right sign and were 33% too small, but are too few for a test. No shift at a vacancy or a hydride was checked."], "members": [{"member": "cell 1, site 102, O 92 (In3Ga)", "note": "Its form lies over another that a wider search found at its site.", "r²SCAN": 0.42, "LAK": 0.44, "HSE06": 0.42}, {"member": "cell 1, site 148, O 97 (In3Ga)", "r²SCAN": -0.18, "LAK": -0.17, "HSE06": -0.21}, {"member": "cell 2, site 136, O 140 (In4)", "r²SCAN": -0.11, "LAK": -0.12, "HSE06": -0.11}, {"member": "cell 2, site 144, O 109 (In2Ga)", "note": "Its form leaves a lasting rearrangement of the film."}, {"member": "cell 2, site 76, O 105 (In2Ga)", "r²SCAN": -0.53, "LAK": -0.57, "HSE06": -0.53}, {"r²SCAN": 0.03, "LAK": 0.03, "HSE06": 0.02}, {"member": "cell 3, site 144, O 112 (In3)", "r²SCAN": 0.13, "LAK": 0.13, "HSE06": 0.14}, {"member": "cell 4, site 122, O 153 (In2Ga)", "r²SCAN": 0.02, "LAK": 0.01, "HSE06": 0.03}, {"member": "cell 4, site 145, O 96 (In4)", "r²SCAN": -0.12, "LAK": -0.13, "HSE06": -0.11}, {"member": "cell 4, site 170, O 170 (In4)"}, {"member": "cell 5, site 76, O 118 (In2Ga)", "r²SCAN": 0.57, "LAK": 0.6}, {"member": "cell 5, site 78, O 145 (In2Ga2)", "r²SCAN": 0.52, "LAK": 0.54}, {"member": "cell 5, site 89, O 143 (In4)", "r²SCAN": 0.19, "LAK": 0.19, "HSE06": 0.19}, {"member": "cell 6, site 129, O 129 (In4)", "r²SCAN": 0.4, "LAK": 0.41, "HSE06": 0.42}, {"member": "cell 6, site 169, O 126 (InGa2)", "HSE06": 0.53}, {"member": "cell 6, site 172, O 91 (In3Ga)", "r²SCAN": 0.26, "HSE06": 0.26}, {"member": "cell 7, site 149, O 148 (In3Ga)", "note": "Its form leaves a lasting rearrangement of the film. Its form relaxes to another structure in HSE06.", "r²SCAN": 0.82, "LAK": 0.87, "HSE06": 0.84}, {"member": "cell 7, site 156, O 126 (In4)", "LAK": 0.52, "HSE06": 0.54}, {"member": "cell 7, site 162, O 178 (In3)", "note": "Its form leaves a lasting rearrangement of the film.", "r²SCAN": -0.38, "LAK": -0.39, "HSE06": -0.38}, {"member": "cell 8, site 112, O 136 (In3Ga)", "LAK": 0.36, "HSE06": 0.36}, {"member": "cell 8, site 176, O 174 (In2Ga2)", "LAK": 0.5, "HSE06": 0.52}, {"member": "cell 8, site 91, O 144 (In3)", "r²SCAN": -0.2, "LAK": -0.18, "HSE06": -0.2}]}, {"quantity": "the Ga 2p shift of a metal with a share of the trapped electrons at charge −1 (with two electrons trapped on metals), with the hole, in eV", "methods_and_checks": ["Plane-wave PAW DFT in VASP 6.6.1, with the potentials In_d, Ga_d_GW, Zn, O and H, at 450 eV, in a periodic amorphous cell of about 72 metal atoms, made self-consistent at the one k-point (¼, ¼, ¼). Each run begins with a rough one in PBEsol, which in a charged cell gives a BRMIX warning, as it starts from neutral atoms. Every run is a single point at a structure that r²SCAN relaxed in our DFT code, in a cell that a learned potential had quenched. A defect's structure is a minimum from a search about one site. It needn't be the lowest there, nor its charge the stable one. The cell has one defect for about 100 O, and a uniform background cancels any charge. Its O are matched to the perfect film's by the least movement, which also names any vacant site, and a distance from the defect is from the nearest of that site and its H. r²SCAN and LAK are meta-GGAs, and HSE06 is a screened hybrid. A shift is a core electron's binding energy, as XPS sees it, less its element's mean in the perfect cell. An initial-state shift has no hole, and is that of the depth of r²SCAN's 1s level, for the metals too. A shift with the hole comes from the cost in total energy of taking an electron from one atom's O 1s, In 3d, Ga 2p or Zn 2p shell and out of the cell, while the valence electrons relax, without spin, and the atoms and the other core electrons are held. That cost less the 1s level's depth is set against its mean over eight O, or two atoms of that metal, drawn at random from the perfect cell, and the difference is added to the initial-state shift. A defect's cell is aligned with the perfect one on the levels of the half of the atoms that lie furthest from the defect. The atoms described are any hydroxyl's O, the nearest metal to any H on metal and, where electrons are trapped, the nearby metal or pair of metals whose spheres gain most s electrons in r²SCAN. Beside an H, those must also match the metals that hold the electrons in our DFT code. If that leaves no O or no metal, the most changed one is added, which is that within 4 Å whose 1s level the defect moves most, up or down. In, Ga and Zn count as bonded to O within 2.65, 2.35 and 2.5 Å, and to H within 2.45, 2.2 and 2.25, and H to O within 1.3. An initial-state shift can have the wrong sign beside a defect: in our first 450 or so defects, r²SCAN's hole added 0.4 to 1.0 eV at a hydroxyl, and took 0.3 to 1.0 eV from a metal with trapped electrons, 0.2 ± 0.1 from a hydride's metal and 0.1 ± 0.2 from an O beside a vacancy. Beside a charged defect that was alone, with no free carriers, the shifts would be roughly 0.2 eV higher for each positive charge and lower for each negative one, which can be 100% of them, and that isn't added. The few drawn atoms leave the zero of the shifts with a hole unsure by about 0.04 eV, or 8% of a shift of 0.5 eV. In five defects' cells, a cutoff of 600 eV or four k-points moved r²SCAN's shifts by at most 0.01 eV, or 2% of their mean size. Between gases, such shifts were within about 5% of those of PySCF with all electrons, though each metal had only two or three gases. No larger cell was tried, and no second code has repeated a film. Against hydroxyls' measured O 1s shifts in eight crystalline hydroxides and oxyhydroxides, r²SCAN's were 14% (0.16 eV) off on average, mostly too small, which passes our bar of 25%. LAK's and HSE06's were 12% off. In amorphous InGaZnO₄, ZnGa₂O₄ and ZnAl₂O₄, seven separations of O 1s from a metal's line, less the same in that metal's own oxide, were 92% (0.23 eV) off in r²SCAN, which misses that bar, though the sources themselves scatter by 0.1 to 0.3 eV. The shifts of metal–metal bonds in GaSe and InSe had the right sign and were 33% too small, but are too few for a test. No shift at a vacancy or a hydride was checked."], "members": [{"member": "cell 1, site 87, Ga 68 (2 O and 1 H)", "note": "Its form is shallow in r²SCAN, and may ionise in a larger cell. Its form is of a sort that in HSE06 is almost never as stable as charge +1, except in Ga-rich films with no In.", "LAK": -0.66, "HSE06": -0.63}, {"member": "cell 2, site 136, from a later search, Ga 63 (3 O)", "note": "Its form is shallow in r²SCAN, and may ionise in a larger cell. Its form lies over another that a wider search found at its site. Its form is of a sort that in HSE06 is almost never as stable as charge +1, except in Ga-rich films with no In.", "r²SCAN": -0.36, "LAK": -0.36, "HSE06": -0.37}, {"member": "cell 2, site 76, Ga 64 (3 O)", "note": "Its form is shallow in r²SCAN, and may ionise in a larger cell. Its form lies over another that a wider search found at its site. Its form is of a sort that in HSE06 is almost never as stable as charge +1, except in Ga-rich films with no In.", "LAK": -0.64, "HSE06": -0.66}, {"note": "Its form is shallow in r²SCAN, and may ionise in a larger cell. Its form is of a sort that in HSE06 is almost never as stable as charge +1, except in Ga-rich films with no In."}, {"note": "Its form is shallow in r²SCAN, and may ionise in a larger cell. Its form is of a sort that in HSE06 is almost never as stable as charge +1, except in Ga-rich films with no In.", "r²SCAN": -0.73, "LAK": -0.79, "HSE06": -0.81}, {"member": "cell 4, site 122, Ga 65 (3 O)", "note": "Its form is of a sort that in HSE06 is almost never as stable as charge +1, except in Ga-rich films with no In.", "r²SCAN": -0.11, "LAK": -0.14, "HSE06": -0.12}, {"member": "cell 7, site 149, Ga 62 (3 O)", "note": "Its form is shallow in r²SCAN, and may ionise in a larger cell. Its form leaves a lasting rearrangement of the film. Its form is of a sort that in HSE06 is almost never as stable as charge +1, except in Ga-rich films with no In. Its form relaxes to another structure in HSE06.", "r²SCAN": -0.77, "LAK": -0.87, "HSE06": -0.91}]}, {"quantity": "the In 3d shift of the nearest metal to an H on metal at charge +1, with the hole, in eV", "methods_and_checks": ["Plane-wave PAW DFT in VASP 6.6.1, with the potentials In_d, Ga_d_GW, Zn, O and H, at 450 eV, in a periodic amorphous cell of about 72 metal atoms, made self-consistent at the one k-point (¼, ¼, ¼). Each run begins with a rough one in PBEsol, which in a charged cell gives a BRMIX warning, as it starts from neutral atoms. Every run is a single point at a structure that r²SCAN relaxed in our DFT code, in a cell that a learned potential had quenched. A defect's structure is a minimum from a search about one site. It needn't be the lowest there, nor its charge the stable one. The cell has one defect for about 100 O, and a uniform background cancels any charge. Its O are matched to the perfect film's by the least movement, which also names any vacant site, and a distance from the defect is from the nearest of that site and its H. r²SCAN and LAK are meta-GGAs, and HSE06 is a screened hybrid. A shift is a core electron's binding energy, as XPS sees it, less its element's mean in the perfect cell. An initial-state shift has no hole, and is that of the depth of r²SCAN's 1s level, for the metals too. A shift with the hole comes from the cost in total energy of taking an electron from one atom's O 1s, In 3d, Ga 2p or Zn 2p shell and out of the cell, while the valence electrons relax, without spin, and the atoms and the other core electrons are held. That cost less the 1s level's depth is set against its mean over eight O, or two atoms of that metal, drawn at random from the perfect cell, and the difference is added to the initial-state shift. A defect's cell is aligned with the perfect one on the levels of the half of the atoms that lie furthest from the defect. The atoms described are any hydroxyl's O, the nearest metal to any H on metal and, where electrons are trapped, the nearby metal or pair of metals whose spheres gain most s electrons in r²SCAN. Beside an H, those must also match the metals that hold the electrons in our DFT code. If that leaves no O or no metal, the most changed one is added, which is that within 4 Å whose 1s level the defect moves most, up or down. In, Ga and Zn count as bonded to O within 2.65, 2.35 and 2.5 Å, and to H within 2.45, 2.2 and 2.25, and H to O within 1.3. An initial-state shift can have the wrong sign beside a defect: in our first 450 or so defects, r²SCAN's hole added 0.4 to 1.0 eV at a hydroxyl, and took 0.3 to 1.0 eV from a metal with trapped electrons, 0.2 ± 0.1 from a hydride's metal and 0.1 ± 0.2 from an O beside a vacancy. Beside a charged defect that was alone, with no free carriers, the shifts would be roughly 0.2 eV higher for each positive charge and lower for each negative one, which can be 100% of them, and that isn't added. The few drawn atoms leave the zero of the shifts with a hole unsure by about 0.04 eV, or 8% of a shift of 0.5 eV. In five defects' cells, a cutoff of 600 eV or four k-points moved r²SCAN's shifts by at most 0.01 eV, or 2% of their mean size. Between gases, such shifts were within about 5% of those of PySCF with all electrons, though each metal had only two or three gases. No larger cell was tried, and no second code has repeated a film. Against hydroxyls' measured O 1s shifts in eight crystalline hydroxides and oxyhydroxides, r²SCAN's were 14% (0.16 eV) off on average, mostly too small, which passes our bar of 25%. LAK's and HSE06's were 12% off. In amorphous InGaZnO₄, ZnGa₂O₄ and ZnAl₂O₄, seven separations of O 1s from a metal's line, less the same in that metal's own oxide, were 92% (0.23 eV) off in r²SCAN, which misses that bar, though the sources themselves scatter by 0.1 to 0.3 eV. The shifts of metal–metal bonds in GaSe and InSe had the right sign and were 33% too small, but are too few for a test. No shift at a vacancy or a hydride was checked."], "members": [{"member": "cell 2, site 136, In 51 (5 O and 1 H)", "r²SCAN": 0.12, "LAK": 0.14, "HSE06": 0.13}, {"member": "cell 2, site 144, In 8 (4 O and 1 H)", "note": "Its form leaves a lasting rearrangement of the film.", "r²SCAN": 0.26, "LAK": 0.26, "HSE06": 0.28}, {"r²SCAN": 0.4, "LAK": 0.42, "HSE06": 0.39}, {"member": "cell 4, site 145, In 51 (5 O and 1 H)", "r²SCAN": 0.17, "LAK": 0.18, "HSE06": 0.16}, {"member": "cell 4, site 170, In 23 (6 O and 1 H)", "r²SCAN": 0.3, "HSE06": 0.3}, {"member": "cell 5, site 78, In 38 (5 O and 1 H)", "r²SCAN": -0.05, "LAK": -0.07, "HSE06": -0.07}, {"member": "cell 5, site 89, In 6 (5 O and 1 H)", "r²SCAN": 0.26, "LAK": 0.27, "HSE06": 0.26}, {"member": "cell 6, site 129, In 38 (4 O and 1 H)", "r²SCAN": 0.08, "LAK": 0.07, "HSE06": 0.07}, {"member": "cell 6, site 169, In 15 (5 O and 1 H)", "r²SCAN": -0.14, "LAK": -0.16, "HSE06": -0.16}, {"member": "cell 6, site 172, In 11 (5 O and 1 H)", "r²SCAN": -0.09, "LAK": -0.1, "HSE06": -0.12}, {"member": "cell 7, site 156, In 20 (4 O and 1 H)", "LAK": 0.39}, {"member": "cell 7, site 162, In 25 (5 O and 1 H)", "note": "Its form leaves a lasting rearrangement of the film.", "r²SCAN": 0.01, "LAK": 0.04, "HSE06": -0.02}, {"member": "cell 8, site 112, In 4 (5 O and 1 H)"}, {"member": "cell 8, site 176, In 14 (5 O and 1 H)", "r²SCAN": -0.06, "LAK": -0.07, "HSE06": -0.07}]}, {"quantity": "the In 3d shift of the nearest metal to an H on metal at charge −1 (with two electrons trapped on metals), with the hole, in eV", "methods_and_checks": ["Plane-wave PAW DFT in VASP 6.6.1, with the potentials In_d, Ga_d_GW, Zn, O and H, at 450 eV, in a periodic amorphous cell of about 72 metal atoms, made self-consistent at the one k-point (¼, ¼, ¼). Each run begins with a rough one in PBEsol, which in a charged cell gives a BRMIX warning, as it starts from neutral atoms. Every run is a single point at a structure that r²SCAN relaxed in our DFT code, in a cell that a learned potential had quenched. A defect's structure is a minimum from a search about one site. It needn't be the lowest there, nor its charge the stable one. The cell has one defect for about 100 O, and a uniform background cancels any charge. Its O are matched to the perfect film's by the least movement, which also names any vacant site, and a distance from the defect is from the nearest of that site and its H. r²SCAN and LAK are meta-GGAs, and HSE06 is a screened hybrid. A shift is a core electron's binding energy, as XPS sees it, less its element's mean in the perfect cell. An initial-state shift has no hole, and is that of the depth of r²SCAN's 1s level, for the metals too. A shift with the hole comes from the cost in total energy of taking an electron from one atom's O 1s, In 3d, Ga 2p or Zn 2p shell and out of the cell, while the valence electrons relax, without spin, and the atoms and the other core electrons are held. That cost less the 1s level's depth is set against its mean over eight O, or two atoms of that metal, drawn at random from the perfect cell, and the difference is added to the initial-state shift. A defect's cell is aligned with the perfect one on the levels of the half of the atoms that lie furthest from the defect. The atoms described are any hydroxyl's O, the nearest metal to any H on metal and, where electrons are trapped, the nearby metal or pair of metals whose spheres gain most s electrons in r²SCAN. Beside an H, those must also match the metals that hold the electrons in our DFT code. If that leaves no O or no metal, the most changed one is added, which is that within 4 Å whose 1s level the defect moves most, up or down. In, Ga and Zn count as bonded to O within 2.65, 2.35 and 2.5 Å, and to H within 2.45, 2.2 and 2.25, and H to O within 1.3. An initial-state shift can have the wrong sign beside a defect: in our first 450 or so defects, r²SCAN's hole added 0.4 to 1.0 eV at a hydroxyl, and took 0.3 to 1.0 eV from a metal with trapped electrons, 0.2 ± 0.1 from a hydride's metal and 0.1 ± 0.2 from an O beside a vacancy. Beside a charged defect that was alone, with no free carriers, the shifts would be roughly 0.2 eV higher for each positive charge and lower for each negative one, which can be 100% of them, and that isn't added. The few drawn atoms leave the zero of the shifts with a hole unsure by about 0.04 eV, or 8% of a shift of 0.5 eV. In five defects' cells, a cutoff of 600 eV or four k-points moved r²SCAN's shifts by at most 0.01 eV, or 2% of their mean size. Between gases, such shifts were within about 5% of those of PySCF with all electrons, though each metal had only two or three gases. No larger cell was tried, and no second code has repeated a film. Against hydroxyls' measured O 1s shifts in eight crystalline hydroxides and oxyhydroxides, r²SCAN's were 14% (0.16 eV) off on average, mostly too small, which passes our bar of 25%. LAK's and HSE06's were 12% off. In amorphous InGaZnO₄, ZnGa₂O₄ and ZnAl₂O₄, seven separations of O 1s from a metal's line, less the same in that metal's own oxide, were 92% (0.23 eV) off in r²SCAN, which misses that bar, though the sources themselves scatter by 0.1 to 0.3 eV. The shifts of metal–metal bonds in GaSe and InSe had the right sign and were 33% too small, but are too few for a test. No shift at a vacancy or a hydride was checked."], "members": [{"member": "cell 2, site 136, from a later search, In 9 (5 O and 1 H)", "note": "Its form is shallow in r²SCAN, and may ionise in a larger cell. Its form lies over another that a wider search found at its site. Its form is of a sort that in HSE06 is almost never as stable as charge +1, except in Ga-rich films with no In.", "r²SCAN": 0.0, "LAK": 0.02, "HSE06": -0.03}, {"note": "Its form is shallow in r²SCAN, and may ionise in a larger cell. Its form is of a sort that in HSE06 is almost never as stable as charge +1, except in Ga-rich films with no In."}, {"member": "cell 4, site 122, In 37 (5 O and 1 H)", "note": "Its form is of a sort that in HSE06 is almost never as stable as charge +1, except in Ga-rich films with no In.", "r²SCAN": -0.03, "LAK": -0.04, "HSE06": -0.06}, {"member": "cell 4, site 170, In 20 (4 O and 1 H)", "note": "Its form is shallow in r²SCAN, and may ionise in a larger cell. Its form lies over another that a wider search found at its site. Its form is of a sort that in HSE06 is almost never as stable as charge +1, except in Ga-rich films with no In. Its form relaxes to another structure in HSE06.", "r²SCAN": 0.06, "LAK": 0.05, "HSE06": 0.05}, {"member": "cell 5, site 89, In 2 (4 O and 1 H)", "note": "Its form is shallow in r²SCAN, and may ionise in a larger cell. Its form is of a sort that in HSE06 is almost never as stable as charge +1, except in Ga-rich films with no In.", "LAK": 0.53, "HSE06": 0.53}, {"member": "cell 7, site 156, In 14 (5 O and 1 H)", "note": "Its form lies over another that a wider search found at its site. Its form is of a sort that in HSE06 is almost never as stable as charge +1, except in Ga-rich films with no In.", "r²SCAN": -0.42, "LAK": -0.41, "HSE06": -0.47}, {"member": "cell 7, site 156, from a later search, In 19 (4 O and 1 H)", "note": "Its form is shallow in r²SCAN, and may ionise in a larger cell. Its form is of a sort that in HSE06 is almost never as stable as charge +1, except in Ga-rich films with no In.", "LAK": -0.54}, {"member": "cell 8, site 112, In 4 (5 O and 1 H)", "note": "Its form is shallow in r²SCAN, and may ionise in a larger cell. Its form is of a sort that in HSE06 is almost never as stable as charge +1, except in Ga-rich films with no In.", "r²SCAN": 0.27, "LAK": 0.26}]}]}